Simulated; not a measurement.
{"formula": "IrAt3", "space_group": "C2/m", "property": "band gap", "method": {"name": "HSE06, without phonons or spin–orbit coupling, but for the values that name the coupling", "program": "dft", "known_error": "In our tests on nine compounds of Pd, Pt or Ir without moments, none an oxide, fluoride or chloride, HSE06 missed the measured gap by 0.3 eV on average, either way."}, "notes": ["In our tests on eight semiconductors of Ru or Ir, HSE06's gaps were 0.3 eV wider than measured on average, and r²SCAN's were the nearer in six.", "HSE06's band edges were sought on its k-mesh, at points where the ground state's bands lie at or near their edges, and where its own levels pointed to a narrower gap. So a place that symmetry doesn't fix is usually taken from those bands, and is only rough.", "The change that spin–orbit coupling makes to the gap is from HSE06 made self-consistent with it.", "Coordinates of k are in the reciprocal axes of the conventional cell.", "The remaining notes are on the crystal's structure and ground state.", "Nearly all the compounds of At from which the hull is built are copies of like elements' compounds, so a missing competing phase is likelier than usual.", "Spin–orbit coupling, left out unless a result names it, is strong in At. In our r²SCAN tests it raised four astatides' formation energies by 0.2 eV per At atom, lowered KAtF₄'s by as much, and narrowed the astatides' gaps by up to 0.9 eV.", "The ground state's two gaps alone don't show whether spin–orbit coupling has inverted the bands."], "structure": {"cell": {"a": 7.024, "b": 12.168, "c": 6.975, "beta": 107.86}, "sites": [["Ir", "4g", 0, 0.1666, 0], ["At", "4i", 0.2198, 0, 0.2363], ["At", "8j", 0.2464, 0.3242, 0.2335]], "relaxed_in": "r²SCAN+rVV10", "starting_structure": "a guess, made by putting other elements into another crystal's structure, with its cell estimated from like compounds, by learned potentials and a fit to DFT's volumes"}, "values": {"band_gap_eV": 1.69, "gap_type": "indirect", "valence_top_at": "zone-boundary point k = (0, 1, 0)", "conduction_bottom_at": "near k = (0.18, 1, 0.35)", "least_direct_gap_eV": 1.94, "least_direct_gap_at": "zone-boundary point k = (0, 1, 0)", "band_gap_with_spin_orbit_eV": 0.67, "least_direct_gap_with_spin_orbit_eV": 0.95}, "ground_state": {"method": "r²SCAN+rVV10", "program": "dft", "energy_above_hull_meV_per_atom": 0, "band_gap_eV": 1.01, "band_gap_with_spin_orbit_eV": 0.39, "magnetic_order": "none"}, "run_times": {"this_property": ["HSE06 single point with band energies, 3 runs (8 atoms): from 25 s (36 k-points, bands at 5 k-points) to 58 s (4×4×4 k-mesh, bands at 2 k-points) on 16 vCPUs, summing to 1.9 min.", "HSE06+SOC single point with band energies (8 atoms, 36 k-points, bands at 2 k-points): 8.0 min on 32 vCPUs (Intel Xeon).", "Together these used 4.8 vCPU-hours."]}}